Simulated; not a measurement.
{"formula": "WMo2", "space_group": "Fmmm", "property": "electric field gradients and quadrupole couplings", "method": {"name": "r²SCAN", "program": "dft", "known_error": "In our tests on 74 crystals, 83 quadrupole couplings of various elements lay typically 10% from the measured ones, and within 25% four times in five, though small ones can be far off."}, "notes": ["The gradients are for atoms at rest. Vzz is the tensor's principal value of largest size. A coupling is the size of eQVzz/h, for the isotope's tabulated quadrupole moment Q (Stone, IAEA, INDC(NDS)-0833, 2021).", "Spin–orbit coupling is left out, which can move the gradients at and beside W. In our tests it moved some heavy elements' by next to nothing, and Bi's in Bi₂Se₃ by over half.", "We haven't compared a gradient at W with measurement, so the known error doesn't cover it."], "caution": "Some of these results are doubtful; see the notes after them.", "values": {"sites": {"W": {"Vzz_1e21_V_per_m2": -2.87, "asymmetry": 0.98}, "Mo": {"Vzz_1e21_V_per_m2": -0.56, "asymmetry": 0.84, "Vzz_axis": "along c", "isotope": "95Mo", "quadrupole_coupling_size_MHz": 0.3, "highest_NQR_line_MHz": 0.082}}}, "structure": {"cell": {"a": 3.157, "b": 4.467, "c": 13.391}, "sites": [["W", "4a", 0, 0, 0], ["Mo", "8i", 0, 0, 0.3332]], "relaxed_in": "r²SCAN", "starting_structure": "a calculated one, made by putting other elements into a structure from the Materials Project or the Crystallography Open Database and relaxing it with the learned potential PET-OMat"}, "ground_state": {"method": "r²SCAN", "program": "dft", "energy_above_hull_meV_per_atom": 6, "magnetic_order": "none"}, "notes_on_the_results": {"notes": ["By Löwdin's projections, Mo's d orbitals hold 5.24 electrons, and dxy + dx²−y² − (dxz + dyz)/2 − dz² is −0.01, with z along the axis of Vzz. These counts move charge from anions to cations, so they compare only between sites with like neighbours, and to about 0.03 electron. A positive imbalance makes Vzz more positive, but uneven p orbitals, which aren't counted, often outweigh it.", "At W, a coarser mesh of k-points may change the gradient by up to a quarter, or by 0.04 × 10²¹ V/m² where it is small.", "Where the asymmetry is near 1, Vzz's sign and axis say little."]}, "run_times": {"this_property": ["r²SCAN single point with electric field gradients (3 atoms, 20,736 k-points): 19 s on 16 vCPUs (AMD EPYC).", "r²SCAN single point with electric field gradients (3 atoms, 7,776 k-points): 15 s on 4 vCPUs (AMD EPYC).", "r²SCAN single point (3 atoms, 4,608 k-points): 23 s on 4 vCPUs (AMD EPYC).", "Together these used 7.6 vCPU-minutes."]}}